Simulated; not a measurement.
{"series": "Knocking H off β-Si₃N₄(0001) with 6.0 F and 6.0 NH per nm², from atom 123", "what_changes": "the kick's angle from the normal, at one azimuth", "about": "These values are gathered from the members' own records, and the series may have further members that aren't given here. A pair of members is compared in the methods that have both. The methods disagree on it if two put it in opposite orders, each by more than any stated margin, and it's otherwise too close to tell if one is within that margin. Signs are counted likewise. A percentage is null where the mean size is within the margin. Agreement between methods doesn't show that they're right.", "quantities": [{"quantity": "the least kick that takes it off, in eV", "methods_and_checks": ["Molecular dynamics in r²SCAN in VASP, on few k-points, with each threshold found to within 3%. Where surfaces are compared, each has one site, chosen for its few bonds to the host, and beside a foreign atom if any is. It needn't be the easiest site. A group's atoms all get the same velocity, and the threshold for a recoil of just one of them could be quite different. A sample was searched again in other functionals. Three thresholds in r²SCAN were checked against electron-beam damage. A threshold's largest part is the energy to free an atom, which was checked by 24 elements' cohesive energies, without zero-point or spin–orbit terms. In r²SCAN those are a mean of 0.36 eV (6%) off, and the differences between elements 0.51 eV (25%), of which 94% have the right sign. The three thresholds meet the marks that were set beforehand, and those differences miss theirs, of 20%. Neither check has a surface of this sort, so it's unchecked."], "members": [{"member": "0°", "r²SCAN": 5.31}, {"member": "25°", "r²SCAN": 5.69}, {"member": "50°", "note": "Its own record lists doubts.", "r²SCAN": 7.56}]}, {"quantity": "the frozen removal energy, in eV", "methods_and_checks": ["In VASP, on few k-points. The energy to take the kicked atoms far away with every atom frozen, theirs and the slab's, as single points on the r²SCAN structure. The slab and the free atoms are each neutral, and each the lowest that a few starting spins led to. The other methods start from r²SCAN's electronic states, and only rVV10 has long-range dispersion. Nothing relaxes, so it's more than a desorption energy. It can't be measured."], "members": [{"member": "0°", "r²SCAN": 5.02, "r²SCAN+rVV10": 5.05, "PBEsol": 5.14, "RPBE": 4.76, "HSE06": 5.13}, {"member": "25°", "r²SCAN": 5.02, "r²SCAN+rVV10": 5.05, "PBEsol": 5.14, "RPBE": 4.76, "HSE06": 5.13}, {"member": "50°", "note": "Its own record lists doubts.", "r²SCAN": 5.02, "r²SCAN+rVV10": 5.05, "PBEsol": 5.14, "RPBE": 4.76, "HSE06": 5.13}], "agreement": {"margin": 0.1, "all methods": {"on_each_member's_sign": {"agree": 3, "disagree": 0}, "on_each_pair's_order": {"agree": 0, "disagree": 0, "too_close_to_tell": 3}}, "r²SCAN+rVV10 against r²SCAN": {"on_each_member's_sign": {"agree": 3, "disagree": 0}, "on_each_pair's_order": {"agree": 0, "disagree": 0, "too_close_to_tell": 3}, "mean_difference": 0.03, "mean_absolute_difference_as_percent_of_the_mean_size": 0.6, "mean_absolute_difference_in_changes_between_members_as_percent_of_their_mean_size": null}, "PBEsol against r²SCAN": {"on_each_member's_sign": {"agree": 3, "disagree": 0}, "on_each_pair's_order": {"agree": 0, "disagree": 0, "too_close_to_tell": 3}, "mean_difference": 0.12, "mean_absolute_difference_as_percent_of_the_mean_size": 2.4, "mean_absolute_difference_in_changes_between_members_as_percent_of_their_mean_size": null}, "RPBE against r²SCAN": {"on_each_member's_sign": {"agree": 3, "disagree": 0}, "on_each_pair's_order": {"agree": 0, "disagree": 0, "too_close_to_tell": 3}, "mean_difference": -0.26, "mean_absolute_difference_as_percent_of_the_mean_size": 5.2, "mean_absolute_difference_in_changes_between_members_as_percent_of_their_mean_size": null}, "HSE06 against r²SCAN": {"on_each_member's_sign": {"agree": 3, "disagree": 0}, "on_each_pair's_order": {"agree": 0, "disagree": 0, "too_close_to_tell": 3}, "mean_difference": 0.11, "mean_absolute_difference_as_percent_of_the_mean_size": 2.2, "mean_absolute_difference_in_changes_between_members_as_percent_of_their_mean_size": null}}}]}